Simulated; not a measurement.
{"formula": "Ti4AlSb", "space_group": "C2/m", "property": "magnetic ground state among collinear orders", "method": {"name": "r²SCAN", "program": "dft", "known_error": "On metals with no moment on V to Ni or in an f shell in our tests, it told rightly whether a magnet has a net moment or is an antiferromagnet in 4 of 7, gave moments to 7 of 18 that have no magnetic order, and made weak magnets' moments several times too large. Its competing phases and elements may have used any of our builds. Put on one zero, their energies agreed within 0.13 meV per atom in nine of ten, but about one magnetic run in fifty ended in another state."}, "notes": ["The moments are spins alone, and a site's is that within a sphere whose radius is about 0.4 of its atom's shortest bond.", "A label such as Ti1 counts that element's sites, in the structure's order.", "The values with spin–orbit coupling rest on a further run, with no atom moved and the spins started along c. All the others leave it out.", "The polarisation is averaged over about 0.1 eV."], "caution": "Some of these results are doubtful; see the notes after them.", "values": {"magnetic_order": "ferromagnetic", "kind_of_order_is_decided_in_this_method": false, "net_moment_μB_per_formula_unit": 0.68, "magnetisation_T": 0.076, "site_moments_μB": {"Ti1": 0.15, "Ti2": 0.12}, "spin_polarisation_at_fermi_level_percent": 23, "with_spin_orbit": {"net_spin_moment_μB_per_formula_unit": 0.54}, "without_it_on_the_same_k_points": {"net_spin_moment_μB_per_formula_unit": 0.54}, "list_of_orders": [{"order": "parallel spins", "energy_meV_per_magnetic_atom": 0}, {"order": "no moments", "energy_meV_per_magnetic_atom": 3.2}]}, "structure": {"cell": {"a": 9.512, "b": 3.709, "c": 6.228, "beta": 108.77}, "sites": [["Ti", "4i", 0.3315, 0, 0.6752], ["Ti", "4i", 0.3334, 0, 0.1561], ["Al", "2a", 0, 0, 0], ["Sb", "2c", 0, 0, 0.5]], "relaxed_in": "r²SCAN", "starting_structure": "a calculated one from the Alexandria database"}, "ground_state": {"method": "r²SCAN", "program": "dft", "energy_above_hull_meV_per_atom": 95}, "notes_on_the_results": {"notes": ["By their coarse meshes of k-points, the list's energies can be several meV off.", "The magnetic order is undecided, since the lowest states are too close to rank with confidence. One of them has no moments, and the values are for another. DFT often gives a metal weak moments that the real one lacks, so this one's may not be real.", "No state is clearly lower than this one, of those found from seven collinear starts. The list's distances and energies, per Ti, are from rougher runs with fewer k-points, on the structure relaxed from parallel spins. With the two compared states relaxed and with the full k-points, the best other state lies 2.6 meV per Ti higher. One rougher run, whose opposed spins are slight within the atomic spheres, ended 0.9 meV per Ti above parallel spins, and isn't counted among the other states."]}}